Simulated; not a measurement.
{"formula": "Ag2GeSbSe4", "space_group": "Pmn2_1", "property": "Mössbauer parameters", "of": {"nucleus": "121Sb"}, "method": {"name": "r²SCAN+rVV10", "program": "dft", "known_error": "In our tests its isomer shifts missed 16 measured ones by 0.5 mm/s on average, and its quadrupole couplings missed 83 measured ones of various elements, three of them Sb's, by 10% in the median."}, "notes": ["The parameters are for atoms at rest. Velocities are for the γ ray of 37.13 keV. The coupling is eQVzz, for the ground level's tabulated quadrupole moment Q of −543 mb (Stone, IAEA, INDC(NDS)-0833, 2021).", "The isomer shift is against InSb, from the density at the nucleus by a straight line that is fitted to the measured shifts of 16 sites. In our tests that line put InSb itself at +0.47 mm/s, and not at zero. How well it ranks similar crystals hasn't been tested.", "Spin–orbit coupling is left out, which can move the gradients at and beside Sb. In our tests it moved some heavy elements' by next to nothing, and Bi's in Bi₂Se₃ by over half.", "Where the asymmetry is near 1, the signs and Vzz's axis say little."], "caution": "Some of these results are doubtful; see the notes after them.", "values": {"sites": {"Sb": {"isomer_shift_mm_per_s": -5.37, "quadrupole_coupling_mm_per_s": 1.4, "Vzz_1e21_V_per_m2": -3.19, "asymmetry": 0.95, "Vzz_axis": "along a (towards a neighbouring Se)"}}}, "structure": {"cell": {"a": 11.143, "b": 5.631, "c": 5.659}, "sites": [["Ag", "4b", 0.25, 0.252, 0], ["Ge", "2a", 0, 0.26, 0.5085], ["Sb", "2a", 0, 0.753, 1.0015], ["Se", "2a", 0, 0.239, 0.9664], ["Se", "2a", 0, 0.724, 0.4802], ["Se", "4b", 0.2469, 0.2468, 0.4928]], "relaxed_in": "r²SCAN+rVV10", "starting_structure": "a calculated one from the Alexandria database"}, "ground_state": {"method": "r²SCAN+rVV10", "program": "dft", "energy_above_hull_meV_per_atom": 80, "magnetic_order": "none"}, "notes_on_the_results": {"notes": ["At Sb, a coarser mesh of k-points changes the quadrupole coupling by 0.09 mm/s.", "By Löwdin's projections, Sb's valence shell holds 1.84 s and 2.57 p electrons, of which the p orbital along the axis of Vzz holds 0.87 electrons, and the two across it 0.85 each on average. These counts move charge from anions to cations, so they compare only between sites with like neighbours, and to about 0.03 electron. In our tests an imbalance of under 0.2 electron followed the gradient poorly. In a few test crystals an s electron was worth about −19 mm/s of shift, and a p electron +1.", "The remaining notes are on the crystal's structure and ground state.", "The crystal's relaxation moved far from the starting structure.", "Started from a learned potential's guess instead, DFT relaxes the crystal into another form, with space group Pmn2_1 and 25.08 Å³ per atom, which is 4 meV per atom lower."]}, "run_times": {"this_property": ["r²SCAN+rVV10 single point with electric field gradients, 2 runs (16 atoms): 26 s (280 k-points) and 58 s (512 k-points) on 16 vCPUs (AMD EPYC).", "r²SCAN+rVV10 single point (16 atoms, 252 k-points): 41 s on 16 vCPUs (AMD EPYC).", "Together these used 33 vCPU-minutes."]}}